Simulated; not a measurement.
{"formula": "V4Al3", "space_group": "I4/mmm", "property": "plasma frequency and Fermi velocity", "method": {"name": "r²SCAN", "program": "The DFT code and BoltzTraP2 26.3.1", "known_error": "In our tests on 28 metals, its plasma frequencies missed the measured ones by 13% in the median and were mostly too high, most of all in the magnets Fe and FeSn, at 1.7 and 2.6 times the measured."}, "notes": ["BoltzTraP2 interpolated the bands from 198 irreducible k-points. The sums over the Fermi surface are at 300 K, without spin–orbit coupling. The plasma frequency is Drude's, unscreened. All electrons are taken to have one mean free path λ, which isn't calculated. Correlations that make electrons heavier are left out."], "structure": {"cell": {"a": 3.131, "c": 20.259}, "sites": [["V", "4e", 0, 0, 0.1346], ["V", "4e", 0, 0, 0.4208], ["Al", "2a", 0, 0, 0], ["Al", "4e", 0, 0, 0.2889]], "relaxed_in": "r²SCAN", "starting_structure": "a calculated one from the Alexandria database"}, "values": {"plasma_frequency_eV": 3.95, "rms_fermi_velocity_1e5_m_per_s": 4.1, "resistivity_times_mean_free_path_1e-16_ohm_m2": 13.5, "lowest_plasma_frequency_eV": 1.9, "highest_plasma_frequency_eV": 4.64, "resistivity_times_mean_free_path_along_best_axis_1e-16_ohm_m2": 9.69, "resistivity_times_mean_free_path_along_worst_axis_1e-16_ohm_m2": 64.4}, "ground_state": {"method": "r²SCAN", "program": "dft", "energy_above_hull_meV_per_atom": 93, "magnetic_order": "none"}, "notes_on_the_results": {"notes": ["The plasma frequency is 4.64 eV in the ab plane and 1.90 along c, with a root mean square of 3.95.", "The resistivity times λ is 9.69 × 10⁻¹⁶ Ω m² in the ab plane and 64.4 along c, with a harmonic mean of 13.5."]}, "run_times": {"this_property": ["r²SCAN single point with band energies, 2 runs (7 atoms, 484 k-points): 7 s (bands at 72 k-points) and 11 s (bands at 198 k-points) on 4 vCPUs (AMD EPYC).", "r²SCAN single point with band energies (7 atoms, 484 k-points, bands at 320 k-points): 10 s on 16 vCPUs (AMD EPYC).", "BoltzTraP2, band interpolation and Boltzmann transport, 2 runs (7 atoms, 8 bands): 5 s (72 irreducible k-points) and 5 s (198 irreducible k-points) on 4 vCPUs (AMD EPYC).", "Together these used 4.5 vCPU-minutes."]}}